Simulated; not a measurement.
{"formula": "HgGeTeO6", "space_group": "P312", "property": "effective masses", "method": {"name": "r²SCAN without spin–orbit coupling or phonons, as the bare bands' conductivity masses, averaged over each edge's carriers at 300 K", "program": "The DFT code and BoltzTraP2 26.3.1"}, "notes": ["A carrier's mass is the harmonic mean over directions.", "The distance to the next band is the least at one k-point, among the states within 0.1 eV of the edge.", "Spin–orbit coupling on its heavy atoms can change the masses markedly.", "Coordinates of k are in the reciprocal axes of the conventional cell.", "The remaining notes are on the crystal's structure and ground state.", "The gap in r²SCAN is typically 20 to 30% too narrow, by our tests."], "caution": "Some of these results are doubtful; see the notes after them.", "values": {"electron_mass_mₑ": 0.23, "electron_masses_by_direction_mₑ": {"in the ab plane": 0.23, "along c": 0.25}, "electron_density_of_states_mass_mₑ": 0.23, "effective_density_of_conduction_states_at_300_K_per_cm3": 2.7e+18, "conduction_bottom_at": "Γ", "distance_to_the_next_conduction_band_eV": 4.12, "hole_mass_mₑ": 1.2, "hole_masses_by_direction_mₑ": {"in the ab plane": 1.5, "along c": 0.91}, "hole_density_of_states_mass_mₑ": 2.6, "effective_density_of_valence_states_at_300_K_per_cm3": 1.1e+20, "valence_top_at": "near k = (0.66, −0.33, 0.14)", "distance_to_the_next_valence_band_eV": 0.0}, "structure": {"cell": {"a": 5.08, "c": 4.992}, "sites": [["Hg", "1a", 0, 0, 0], ["Ge", "1d", "1/3", "2/3", 0.5], ["Te", "1f", "2/3", "1/3", 0.5], ["O", "6l", 0.0046, 0.3776, 0.712]], "relaxed_in": "r²SCAN", "starting_structure": "a calculated one, made by putting other elements into a structure from the Materials Project or the Crystallography Open Database and relaxing it with the learned potential PET-OMat"}, "ground_state": {"method": "r²SCAN", "program": "dft", "energy_above_hull_meV_per_atom": 0, "magnetic_order": "none"}, "notes_on_the_results": {"notes": ["The gap of these bands, 1.31 eV, is well under HSE06's with spin–orbit coupling, 2.29, so a light band's mass is probably too light."], "on_the_method": {"known_error": "These bands' gap is far from HSE06's, which our tests don't cover, and a light band's mass can then be off by a factor of two or more."}}, "run_times": {"this_property": ["r²SCAN single point with band energies, 2 runs (9 atoms, 96 k-points): 6 s (bands at 1 k-point) and 13 s (bands at 70 k-points) on 4 vCPUs (AMD EPYC).", "r²SCAN single point with band energies, 4 runs (9 atoms, 96 k-points): from 8 s to 11 s (both of those: bands at 320 k-points) on 16 vCPUs (AMD EPYC), summing to 38 s.", "BoltzTraP2, band interpolation and Boltzmann transport (9 atoms, 3 bands, 557 irreducible k-points): 9 s on 4 vCPUs (Intel Xeon).", "Together these used 12 vCPU-minutes."]}}